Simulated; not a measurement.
{"formula": "BaZnSi", "space_group": "P6_3/mmc", "property": "relaxed structure and formation energy", "method": {"name": "r²SCAN", "program": "dft", "known_error": "On alloys and other crystals with few anions or none in our tests, it missed measured formation enthalpies by 0.05 eV per atom and volumes by 1.5% on average. Its competing phases and elements may have used any of our builds. Put on one zero, their energies agreed within 0.13 meV per atom in nine of ten, but about one magnetic run in fifty ended in another state."}, "notes": ["A learned potential took the relaxation's first steps, and DFT finished it. No distortion of lower symmetry was looked for, except any that an order of spins or orbitals brings, so the crystal may be unstable against one.", "The hull is built from a list of measured and predicted phases of these elements, in the same method. Most of those were relaxed by a learned potential and then loosely by DFT, which in a few left the potential's cell as it was.", "The states at the Fermi level are averaged over about 0.1 eV.", "A label such as Ba1 counts that element's sites, in the structure's order.", "A crystal with this formula and space group has been made, but this one began from another, predicted structure, and needn't have the same arrangement of atoms.", "The formation energy is relative to bcc Ba, hcp Zn and diamond Si."], "structure": {"cell": {"a": 4.344, "c": 19.691}, "sites": [["Ba", "2a", 0, 0, 0], ["Ba", "2b", 0, 0, 0.25], ["Zn", "4f", "1/3", "2/3", 0.1247], ["Si", "4f", "1/3", "2/3", 0.6249]], "relaxed_in": "r²SCAN", "before_relaxation": {"source": "a calculated one from the Alexandria database", "space_group": "P6_3/mmc", "cell": {"a": 4.375, "c": 19.758}, "sites": [["Ba", "2a", 0, 0, 0], ["Ba", "2b", 0, 0, 0.25], ["Zn", "4f", "1/3", "2/3", 0.1246], ["Si", "4f", "1/3", "2/3", 0.6251]]}}, "values": {"formation_energy_eV_per_atom": -0.467, "energy_above_hull_meV_per_atom": 0, "cohesive_energy_eV_per_atom": 3.19, "band_gap_eV": 0.0, "states_at_fermi_level_per_eV_per_atom": 0.23, "unenhanced_sommerfeld_coefficient_mJ_per_K2_per_mol_of_atoms": 0.55, "density_g_per_cm3": 4.76, "volume_Å3_per_atom": 26.81, "magnetic_order": "none", "dimensions_of_bonding": 3, "is_polar": false, "nearest_neighbours_Å": {"Zn–Si": 2.51, "Ba–Si": 3.51, "Ba–Zn": 3.51}, "neighbours": {"Ba1": "6 Zn at 3.51 Å and 6 Si at 3.51 Å", "Ba2": "6 Si at 3.51 Å, 6 Zn at 3.52 Å and 6 Ba at 4.34 Å", "Zn": "3 Si at 2.51 Å and 6 Ba (3 at 3.51 and 3 at 3.52 Å)", "Si": "3 Zn at 2.51 Å and 6 Ba at 3.51 Å"}, "lowest_mixture_of_other_formulas": [{"formula": "Ba3ZnSi3", "space_group": "Imm2", "share_of_atoms": 0.412, "formation_energy_eV_per_atom": -0.492, "structure_is_from": "Alexandria"}, {"formula": "Ba3Zn2Si4", "space_group": "C2/m", "share_of_atoms": 0.353, "formation_energy_eV_per_atom": -0.494, "structure_is_from": "Alexandria"}, {"formula": "BaZn5", "space_group": "Cmcm", "share_of_atoms": 0.235, "formation_energy_eV_per_atom": -0.26, "structure_is_from": "the Materials Project"}], "energy_above_that_mixture_meV_per_atom": -29}, "notes_on_the_results": {"notes": ["No lower state came from starting with parallel spins.", "It has no gap, as the valence and conduction bands overlap, by at least 0.60 eV."]}, "run_times": {"relaxation_and_ground_state": ["The learned potential PET-MAD, first guess at the structure, which DFT may not use (12 atoms): 10 s on 4 vCPUs (Intel Xeon).", "r²SCAN single point, 5 runs (12 atoms): from 11 s (54 k-points, spin-polarised) to 18 s (432 k-points) on 4 vCPUs (AMD EPYC), summing to 72 s.", "r²SCAN relaxation (12 atoms, 162 k-points, 4 steps): 6 s on 16 vCPUs (AMD EPYC).", "r²SCAN single point with band energies, 2 runs (12 atoms, 162 k-points): 11 s (bands at 90 k-points) and 11 s (bands at 244 k-points) on 16 vCPUs.", "r²SCAN single point with band energies (12 atoms, 162 k-points, bands at 8 k-points): 13 s on 4 vCPUs (AMD EPYC).", "Together these used 14 vCPU-minutes."]}}